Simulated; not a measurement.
{"formula": "Lu2Si2O7", "space_group": "C2/m", "property": "point defect", "of": {"defect": "Cl on O's site", "site": ["O", "8j", 0.2362, 0.1515, 0.2197]}, "method": {"name": "DD-RSH-CAM supercell at one k-point, with the atoms relaxed from where r²SCAN left them after a search in PBEsol, and corrected for its size, with r²SCAN's changes of energy in a larger supercell of 132 atoms", "program": "VASP 6.6.1, with our DFT code for the band gap and the permittivities, and pydefect 0.10.1 for the correction", "known_error": "Seventeen donors' levels were 0.19 eV from measured ones on average, but the six deeper than 0.1 eV were 0.4 off and the worst 1.7; those tests had no larger supercell and no relaxation in the hybrid."}, "notes": ["Only the nearest neighbours are listed, so longer bonds may be left out. An element's sites are numbered in the order in which the structure lists them.", "In our tests on nine oxides of Zn, Cd or main-group metals, DD-RSH-CAM's gap was always wider than the measured one, by 0.7 eV on average. So this gap may be too wide, and levels may lie nearer one edge or both than is given.", "The remaining notes are on the crystal's structure and ground state.", "The gap in r²SCAN is typically 20 to 30% too narrow, by our tests."], "values": {"host_band_gap_eV": 8.55, "stable_charges": [1, -1], "transition_levels": [{"charges": "+1/-1", "above_valence_band_eV": 6.51, "below_conduction_band_eV": 2.03}]}, "structure": {"cell": {"a": 6.758, "b": 8.831, "c": 4.727, "beta": 102.09}, "sites": [["Lu", "4g", 0, 0.3076, 0], ["Si", "4i", 0.22, 0, 0.4113], ["O", "2c", 0, 0, 0.5], ["O", "4i", 0.3846, 0, 0.7153], ["O", "8j", 0.2362, 0.1515, 0.2197]], "relaxed_in": "r²SCAN", "starting_structure": "a measured one from the Crystallography Open Database"}, "ground_state": {"method": "r²SCAN", "program": "our DFT code", "energy_above_hull_meV_per_atom": 0, "magnetic_order": "none"}, "notes_on_the_results": {"notes": ["Charges from +1 to −1 were calculated, in a supercell of 66 atoms whose images lie 9.5 Å apart. There, at one mean-value k-point, away from Γ, VASP relaxed 27 defect structures with PBEsol, and then, with r²SCAN, the best at each charge that the defect held. A relaxation stops, often at its first step in the second functional, once it is predicted to gain under 4 meV more in the first or 8 meV in the second, and that gain is counted. One that runs out of steps may have up to 50 meV left. The size correction (after Kumagai and Oba) uses a static permittivity of 7.8 to 9.3 by axis. Each of three sites of O had its own search through the charges. The numbers here are for the site O3, on which the defect costs least in r²SCAN, to within 0.05 eV, at a charge of −1.", "VASP then relaxed the perfect cell and three of the defect's structures in DD-RSH-CAM, on the same lattice. The perfect cell's atoms moved by up to 0.02 Å, which gained 0.19 eV, and the defect's structures were given the same moves beforehand. The valence-band top is the perfect cell's highest level, moved by r²SCAN's step from its k-point to the true top. The gap of 8.55 eV is DD-RSH-CAM's by our DFT code on r²SCAN's structure, less the 0.02 eV by which relaxing narrowed it at the cell's k-point. DD-RSH-CAM's share of exact exchange falls from 100% at short range to 32% at long range, which is the inverse of the crystal's electronic permittivity, and is half way between at 0.3 Å.", "With r²SCAN, VASP also relaxed the states that are stable or nearly so in a larger supercell, of 132 atoms whose images lie 12.6 Å apart, and corrected them likewise. That changed their energies by +0.06 eV at +1, −0.01 eV at 0 and 0.00 eV at −1. DD-RSH-CAM wasn't run in that cell, and its energies at those charges are given the same changes.", "As the Fermi level rises through the gap, the defect's charge goes from +1 to −1. (+1/−1) lies 6.51 eV above the valence-band top and 2.03 eV below the conduction-band bottom. It takes more than one electron at once (negative U), and there the charge 0 lies 0.34 eV higher.", "Counting from the valence-band top, the study from r²SCAN's energies, in HSE06's gap of 6.5 eV, has (+1/−1) at 4.90 eV. That puts (+1/−1) 1.63 eV below HSE06's conduction-band bottom.", "At a charge of +1, it has 1 Si at 2.11 Å and 2 Lu at 2.55 to 2.70 Å, where O had 1 Si at 1.62 Å and 2 Lu at 2.20 to 2.28 Å, and lies 0.3 Å off the site. At a charge of −1, it has 3 Lu at 2.50 to 3.01 Å and 6 O at 2.76 to 3.02 Å, where O had 1 Si at 1.62 Å, 2 Lu at 2.20 to 2.28 Å and 4 O at 2.63 to 2.87 Å (of which 1 Si is now 3.06 Å away), and lies 0.7 Å off the site, and one Si atom has moved 1.2 Å away from the defect's site.", "The defect's own relaxation in DD-RSH-CAM gained 0.03 eV at +1, 0.05 eV at 0 and 0.07 eV at −1.", "The following capture's numbers are only for information, and aren't settled, since one of its two states isn't counted as stable. At a charge of −1 the defect can capture a hole from the valence-band top, which frees 6.17 eV. The atoms then move, by 3.7 amu^½ Å in mass-weighted distance, and give 1.63 eV to phonons, so the emission peaks at 4.55 eV. Of that relaxation, 0.36 eV is the correction for the cell's size, mostly for the ions' polarisation beyond it. The motion and its forces are only those within the cell. By the forces that set off that motion, the phonons' mean energy is 74 meV, and so the Huang–Rhys factor is 22. That makes the band 0.82 eV wide at half its height in the cold, and 0.86 eV at 300 K. The two states' parabolas cross 3.2 eV up, which is the classical barrier to capture without light. Any error in DD-RSH-CAM's gap passes into these energies. This capture is at the level (0/−1), 6.17 eV above the valence-band top and 2.37 eV below the conduction-band bottom. That isn't among the levels above, since the state at a charge of 0 misses being stable by 0.34 eV where it comes nearest. In that state, with one unpaired electron and 39% of the atoms' spin on one Si, it has 2 Lu at 2.52 to 2.55 Å, 6 O at 2.77 to 3.02 Å and 1 Si at 2.80 Å, where O had 1 Si at 1.62 Å, 2 Lu at 2.20 to 2.28 Å and 4 O at 2.63 to 2.87 Å, and lies 0.6 Å off the site, and one Si atom has moved 1.0 Å away from the defect's site.", "The levels on the other sites are only for information, and are from r²SCAN's energies in the first supercell, counted from HSE06's valence-band top. On O1 it costs 0.41 eV less in mid-gap, and has (+1/0) at 5.86 eV; (0/−1) unsettled at 5.87 eV. On O2 it costs 0.58 eV more in mid-gap, and has (+1/−1) at 5.21 eV."]}, "run_times": {"this_property": ["Our DFT code, r²SCAN DFPT permittivity and Born charges with their ground state (11 atoms, 75 k-points, further k-points of its own for the field's response): 10 s on 16 vCPUs (AMD EPYC).", "Our DFT code, RPA@r²SCAN dielectric matrix at one q-point with its ground state (11 atoms, 5 k-points, 1,238 empty bands, 150 eV screening cutoff): 14 s on 16 vCPUs (AMD EPYC).", "Our DFT code, DD-RSH-CAM single point (11 atoms, 36 k-points): 29 s on 16 vCPUs (AMD EPYC).", "Our DFT code, DD-RSH-CAM's screened stand-in single point with band energies (11 atoms, 36 k-points, bands at 4 k-points): 48 s on 16 vCPUs (AMD EPYC).", "Our DFT code, r²SCAN single point (11 atoms, 75 k-points): 6 s on 4 vCPUs (Intel Xeon 6975P-C).", "Our DFT code, HSE06 single point with band energies (11 atoms, 36 k-points, bands at 4 k-points): 41 s on 16 vCPUs (AMD EPYC).", "Our DFT code, r²SCAN single point with band energies (11 atoms, 144 k-points, bands at 4 k-points): 12 s on 4 vCPUs (AMD EPYC).", "Our DFT code, r²SCAN DFPT Γ-point phonons, permittivity and Born charges with their ground state (11 atoms, 75 k-points, further k-points of its own for the field's response): 27 s on 16 vCPUs (AMD EPYC).", "pydefect, finite-size charge corrections, 34 runs: 2 to 4 s each on 4 vCPUs, summing to 84 s.", "Its runs, timed or not, include those on the perfect crystal, and the semilocal search for the defect's structures."]}}